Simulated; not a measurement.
{"formula": "Li2GaAlSi2O8·2H2O", "space_group": "P2_1", "property": "orbital make-up of the electronic states", "method": {"name": "r²SCAN, with Löwdin's projections of the states", "program": "our DFT code", "known_error": "In our tests on 61 crystals, our DFT code and VASP agreed within 0.05 eV on a centre and 1 point on a share nine times in ten, but another choice of orbitals often changes a share by 10 to 60% of itself, and typically moves a centre by 0.1 eV, or by 0.3 for an early metal's d and 0.7 for a metal's p."}, "notes": ["Our DFT code projects the states on free atoms' orbitals, made orthogonal by Löwdin's method, and our own script averages over energy, so counts and shares are approximate.", "A shell's centre is the mean energy of the middle 80% of its filled states, over all its element's atoms, and its marks are the means around their 10% and 90% points. Its count includes its share of the bonds, so a formally empty shell has one too.", "What a shell has below the lowest energy that is counted, as in the 2s bands of N, O and F, is left out, so its count can be short.", "Energies are from the valence-band top, and states are counted down to −12 eV, or −17 for Ga 4s. A shell may have gaps between its marks, so its centre is a mean and needn't be a level. Weight in a distant band can pull a mark far out, and the centre too.", "The shares of the highest filled and the lowest empty state are means over any states that are degenerate with them. Those within 0.3 eV can differ, since a flatter band nearby can outweigh that state.", "The remaining notes are on the crystal's structure and ground state.", "The gap in r²SCAN is typically 20 to 30% too narrow, by our tests."], "caution": "Some of these results are doubtful; see the notes after them.", "values": {"filled_shells": {"Ga 4s": {"electrons_per_atom": 0.5, "centre_eV": -5.99, "lower_mark_eV": -7.1, "upper_mark_eV": -3.5}, "Ga 4p": {"electrons_per_atom": 0.8, "centre_eV": -3.46, "lower_mark_eV": -5.3, "upper_mark_eV": -1.5}, "Al 3p": {"electrons_per_atom": 0.7, "centre_eV": -3.36, "lower_mark_eV": -5.4, "upper_mark_eV": -1.3}, "H 1s": {"electrons_per_atom": 0.4, "centre_eV": -6.62, "lower_mark_eV": -7.5, "upper_mark_eV": -3.4}, "Si 3p": {"electrons_per_atom": 0.9, "centre_eV": -3.72, "lower_mark_eV": -5.1, "upper_mark_eV": -1.8}, "O 2p": {"electrons_per_atom": 5.1, "centre_eV": -2.4, "lower_mark_eV": -5.9, "upper_mark_eV": -0.5}}, "shares_within_0.3_eV_of_the_valence_band_top_percent": {"O 2p": 98, "the rest": 1}, "shares_within_0.3_eV_of_the_conduction_band_bottom_percent": {"Ga 4s": 13, "H 1s": 8, "O 2p": 6, "Ga 4p": 1, "Al 3p": 1, "Si 3p": 1, "the rest": 71}, "shares_of_the_highest_filled_state_percent": {"O 2p": 99, "the rest": 1}, "shares_of_the_lowest_empty_state_percent": {"Ga 4s": 12, "H 1s": 9, "O 2p": 4, "the rest": 75}}, "structure": {"cell": {"a": 8.148, "b": 4.983, "c": 10.566, "beta": 90.06}, "sites": [["Li", "2a", 0.1787, 0, 0.3085], ["Li", "2a", 0.314, 0.9974, 0.8114], ["Ga", "2a", 0.4161, 0.4942, 0.6531], ["Al", "2a", 0.0833, 0.4909, 0.1543], ["H", "2a", 0.0453, 0.878, 0.5163], ["H", "2a", 0.1675, 0.1278, 0.5191], ["H", "2a", 0.3309, 0.1165, 0.028], ["H", "2a", 0.454, 0.8705, 0.0194], ["Si", "2a", 0.1254, 0.4897, 0.8579], ["Si", "2a", 0.3704, 0.4915, 0.3549], ["O", "2a", 0.0425, 0.8315, 0.1832], ["O", "2a", 0.0764, 0.0442, 0.4743], ["O", "2a", 0.1017, 0.8083, 0.8282], ["O", "2a", 0.1642, 0.4297, 0.0051], ["O", "2a", 0.2234, 0.3737, 0.2671], ["O", "2a", 0.2771, 0.371, 0.7751], ["O", "2a", 0.3259, 0.4169, 0.5003], ["O", "2a", 0.3873, 0.813, 0.33], ["O", "2a", 0.4177, 0.0348, 0.9783], ["O", "2a", 0.455, 0.8507, 0.6838]], "relaxed_in": "r²SCAN", "starting_structure": "a calculated one from the Materials Project"}, "ground_state": {"method": "r²SCAN", "program": "our DFT code", "energy_above_hull_meV_per_atom": 8, "magnetic_order": "none"}, "notes_on_the_results": {"notes": ["The rest of the states lies in shells that aren't named, such as most elements' outer s, or in no orbital, as between the atoms. At the conduction-band bottom it is so large that the named shells are a poor description. Most metals' empty p shells aren't projected on, so their neighbours' counts and shares take in part of that weight."]}, "run_times": {"this_property": ["Our DFT code, r²SCAN single point with density of states (40 atoms, 45 k-points, 462-point k-mesh for the density of states): 1.7 min on 16 vCPUs (Intel Xeon)."]}}